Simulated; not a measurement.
{"step": "SiHCl3* → SiCl3* + H*", "covered_by": "F*, 25 in the cell, or 16.3 a nm²", "face": "NbSi₂(10-12)", "about": "Part of a network of reactions for the thermal atomic layer deposition of NbSi2 on itself. The slab was cut from the crystal at rev-vdW-DF2's lattice (a = 4.810, c = 6.607 Å), and is 7.6 Å thick, with its lowest 52% of atoms held and Si outermost. In rev-vdW-DF2 it had the lowest surface energy, by only 1 to 3%, of 24 endings of 6 low-index faces that aren't polar, each in its smallest cell, at chemical potentials midway between those of the film's equilibria with its two neighbouring solids. In rev-vdW-DF2's tests of this slab with Cl, CO and an adatom, a finer k-mesh than the energies' moved an energy of adsorption by up to 0.006 eV (0.5%), a wider cell (where the site was the same) by 0.01 eV (1.0%), and more held layers by 0.03 eV (2.5%), where the percentages are of those energies' mean size.", "method": "Plane-wave PAW DFT in our DFT code. rev-vdW-DF2 made the structures and vibrations, from starts that learned potentials proposed, and r²SCAN+rVV10, optB88-vdW and RPBE are single points on those structures. optB88-vdW is close kin to rev-vdW-DF2, so their agreement shows little. RPBE has no dispersion, so it binds large fragments too weakly, to the slab and to each other. A star marks what is adsorbed. Energies are electronic, with no zero-point energy unless they say so. PET-MAD ran with D3 dispersion. The slab is Nb27Si60, with its lowest 45 atoms held, in a cell of 1.53 nm² by 25 Å, with a dipole correction. Its k-mesh is 2×2 shifted for structures and 3×3 shifted for energies, which are extrapolated from a Gaussian smearing of 0.2 eV. Each energy had a search for lower electronic states. rev-vdW-DF2's also tested for a magnet, and the other methods have spin only where it found one. In a bond or a structure the slab's atoms are marked (s) and the layer's (l), and z is from the slab's highest atom under the layer alone. Atoms count as bonded within 1.22 times the sum of their covalent radii plus 0.1 Å, and hollows of different stacking aren't told apart. Wavenumbers are with the slab held still, so by the reduced mass the stretch of a bond to one of its atoms is too low, by up to about half where that atom is much the lighter. The layer is held still too, so the stretch of a heavy atom's bond to one of its light atoms can be several times too low. The layer's copies are spectators, and whatever the equation names is added to them. Every structure has that same count, which stay whole on the slab but are arranged anew, and its energy is taken against the layer alone, as its own search arranged it, which needn't be the lowest way. What is added can squeeze the spectators into the rest of a small cell, which can cost more than on a wide face at this coverage. Only a metal atom that is added, bare or in a complex, may bond to spectators, and not if one of its ligands is their like. Any other bond to one counts as another species, and so as another step. Whether such a layer would form, or last at a process's temperature, isn't tested here. Each reactant and product is at its lowest found, in a cell of its own with the whole layer. But SiHCl3* was sought by landing the free molecule, so a lower form may lie behind a barrier. A path may pass through such a form, and the values still count from the given one.", "the_layer_alone_in_rev-vdW-DF2": {"copies_by_their_bonds": {"F to 1 Si": 13, "F to 1 Nb and 1 Si": 10, "F to 2 Nb and 1 Si": 2}, "copies_under_a_slab_atom": 3, "it_rebuilds_the_face": "It moves atoms of the slab by up to about 1.6 Å."}, "search": "The learned potential PET-MAD began 18 scans and 40 guesses with the bonds half made, tried tops in 112 further arrangements of the spectators, and refined the lowest. DFT tried 1 of its lowest paths, and a lower one may exist. Moves between sites, of the spectators too, are taken to be faster than the step.", "known_errors": ["Against 15 barriers of small molecules on Ru, Rh, Ir and NiAl, derived from measurements (three are those of functionals that match molecular beams, one of them RPBE), the mean absolute error was 0.41 eV (46% of the mean size) in rev-vdW-DF2, 0.50 (55%) in r²SCAN+rVV10, 0.35 (39%) in optB88-vdW and 0.16 (18%) in RPBE. On average rev-vdW-DF2 put the 7 from the gas 0.56 eV (77%) too low, the 5 splittings on the surface 0.29 eV (31%) too low and the 3 recombinations 0.28 eV (22%) too high. In rev-vdW-DF2, 29 differences between them of over 0.2 eV (0.87 on average) were 58% off, and 86% had the right sign. So rev-vdW-DF2 missed our pass mark (0.2 eV and 25%, with differences under 50% off and 85% right in sign). RPBE met it. Trends between faces are barely tested. No measured case had a halogen, a precursor or a large ligand, or was on Mo or a silicide.", "That check is of clean faces. Among spectators only two values were checked, water's binding among O on Ru and CO's barrier to burning among O on Rh (with 0.44 of a layer, against the measured 0.5), and the mean absolute error was 0.18 eV (20% of the mean size) in rev-vdW-DF2, 0.33 (37%) in r²SCAN+rVV10, 0.18 (21%) in optB88-vdW and 0.27 (30%) in RPBE. These are too few for a pass.", "A lower arrangement may exist. A fragment that is no step's reactant has seldom had such a start.", "Of 161 random states and tops on covered faces, a search twice as long from another seed found one lower by over 0.1 eV for 29 (18%), by 1.12 eV at most, and only a higher one for 25. It found one for 1 of the 2 that had none.", "In 14 random cases with no spin in the narrower cells, VASP's r²SCAN+rVV10 gave the saddles' heights over their two ends within 0.008 eV of this program's on average (1.0% of their mean size), and 0.04 eV at worst."], "outcome": "The top is a saddle that was converged on DFT's forces, with a negative curvature along its mode. DFT relaxations from its two sides gave the structures before and after it. Those could stop at 0.05 eV/Å, so either may be a shelf and no true minimum.", "top_above_the_reactants_eV": {"covered": {"rev-vdW-DF2": 3.43, "r²SCAN+rVV10": 3.49, "optB88-vdW": 3.57, "RPBE": 4.74, "range": "1.31 eV, 34% of their mean size (0.14 eV without RPBE)"}, "clean": {"rev-vdW-DF2": 0.14, "r²SCAN+rVV10": 0.14, "optB88-vdW": 0.21, "RPBE": 0.43}}, "top_above_the_free_molecule_eV": {"covered": {"rev-vdW-DF2": 3.14, "r²SCAN+rVV10": 3.14, "optB88-vdW": 3.14, "RPBE": 4.9, "range": "1.76 eV, 49% of their mean size (0.00 eV without RPBE)", "signs": "agree"}, "clean": {"rev-vdW-DF2": -0.26, "r²SCAN+rVV10": -0.26, "optB88-vdW": -0.3, "RPBE": 0.64}}, "rise_of_the_top_from_the_clean_face_eV": {"rev-vdW-DF2": 3.4, "r²SCAN+rVV10": 3.4, "optB88-vdW": 3.43, "RPBE": 4.25, "range": "0.85 eV, 23% of their mean size (0.03 eV without RPBE)", "signs": "agree"}, "rates": {"about": "By transition-state theory, at kT/h over the highest in free energy of the top and the two sides, with no tunnelling, diffusion or count of equivalent paths. Where two fragments meet, a constant is per site, and is to be multiplied by both coverages. The adsorbate's atoms vibrate harmonically on a rigid slab, with imaginary modes and those under 50 cm⁻¹ raised to that, which understates the entropy of what is loosely bound. They leave out the layer's own vibrations and the entropy of its arrangements. The products apart have no energy here, so no rise to them is counted.", "°C": [200, 300, 400], "forward": {"rev-vdW-DF2_zero_point_change_to_the_top_eV": -0.1, "rev-vdW-DF2_prefactor_over_the_top_at_300_°C_per_s": "3.0e+11", "log10_rate_constant_per_s": {"rev-vdW-DF2": [-24.0, -17.8, -13.4], "r²SCAN+rVV10": [-24.7, -18.3, -13.9], "optB88-vdW": [-25.6, -19.1, -14.5], "RPBE": [-38.0, -29.3, -23.2], "range": [14.0, 11.5, 9.8], "range_without_RPBE": [1.6, 1.3, 1.1]}}, "from_the_gas": {"about": "Of an ideal gas that is trapped at every collision, and then either leaves or takes this step, on 15 sites a nm². It assumes a free way to where the path begins, which may be a ready hole in the layer, so the real chance may be orders of magnitude lower.", "collisions_per_site_and_s_at_10_Pa": [6900.0, 6300.0, 5800.0], "log10_chance_per_collision_if_the_way_in_is_free": {"rev-vdW-DF2": [-37.5, -31.6, -27.4], "r²SCAN+rVV10": [-37.6, -31.7, -27.5], "optB88-vdW": [-37.5, -31.6, -27.4], "RPBE": [-56.3, -47.1, -40.6], "range": [18.8, 15.5, 13.2], "range_without_RPBE": [0.1, 0.1, 0.1]}}}, "in_rev-vdW-DF2": {"apart": {"SiHCl3*": "it lies clear of the slab", "H*": "H to 2 Nb"}, "along_the_path": {"before": {"eV_against_the_top_on_the_structures_mesh": -1.13, "parting_Si2–H3_Å": 1.48, "bonded": "it lies clear of the slab"}, "top": {"eV_against_the_top_on_the_structures_mesh": 0.0, "parting_Si2–H3_Å": 2.15, "bonded": "H to 1 Nb"}, "after": {"eV_against_the_top_on_the_structures_mesh": -0.57, "parting_Si2–H3_Å": 3.43, "bonded": "Cl to 1 Si; Si to 1 Si; H to 2 Nb"}}, "at_the_top": {"bonds_to_the_slab_Å": {"H3–Nb(s)": [2.04]}, "own_bonds_Å": {"Cl1–Si2": 2.05, "Si2–Cl4": 2.06, "Si2–Cl5": 2.05}, "bader_charge_e": -0.15, "bader_charges_e": {"Cl1": -0.67, "Si2": 2.22, "H3": -0.37, "Cl4": -0.67, "Cl5": -0.66}, "work_function_eV": {"the_layer_alone": 6.32, "with_it": 6.22}, "wavenumbers_cm-1": "780i 64 79 89 103 112 127 183 199 231 438 544 562 843 1126", "to_the_nearest_spectators_Å": ["H3–F(l) 2.53", "Si2–F(l) 2.68", "Cl1–F(l) 2.85"], "structure_Å": "Cl1 0.00 0.00 2.29; Si2 0.43 1.64 1.14; H3 1.57 0.86 -0.52; Cl4 2.00 2.65 2.01; Cl5 -1.15 2.91 1.38; Nb(s) 0.84 1.84 -2.16; F(l) 2.83 2.58 -1.87; F(l) 0.91 3.56 -0.68; F(l) 0.82 -1.26 -0.13"}}, "notes": ["On the clean face, the saddle's mode hardly changes the reacting Si–H distance, so it's mainly another motion, such as a turn, a slide or an approach to the slab.", "In RPBE the reactant lies above the free molecule at this structure, so barriers and rates from that state mean little there."], "doubts": ["Some of these results are doubtful; see the notes after them."], "notes_on_the_results": {"doubts": ["SiHCl3*, with the layer, moves an atom of the slab by about 1.56 Å, so it doesn't simply lie on the face as that was cut.", "In rev-vdW-DF2 3 of 5 starts of SiHCl3* on the clean face didn't stay as they were. The lowest of those became SiCl3* + H*, 0.62 eV below the given state, which may be short-lived.", "H*, with the layer, moves an atom of the slab by about 1.56 Å, so it doesn't simply lie on the face as that was cut.", "In rev-vdW-DF2 1 of 6 starts of H* didn't stay as they were. The lowest of those moved an atom of the surface by 2.3 Å, 0.95 eV below the given state, which may be short-lived.", "The top, with the layer, moves an atom of the slab by about 1.77 Å, so it doesn't simply lie on the face as that was cut."]}, "run_times": ["a search for a fragment's layers with the learned potential PET-MAD (123 atoms): 4,929 s on 16 vCPUs (AMD EPYC).", "anneals by molecular dynamics, and relaxations with a learned potential, and not DFT (112 atoms): 161 s on one shared H100.", "relaxations with a learned potential, and not DFT (112 atoms): 2 s on one shared H100.", "rev-vdW-DF2 relaxation of a slab in our DFT code, 5 runs (112 atoms): 68 to 101 s each on 16 vCPUs (AMD EPYC).", "rev-vdW-DF2 single point on a slab in our DFT code, with a search for lower electronic states, 4 runs (112 to 117 atoms): 32 to 588 s each on 16 vCPUs (AMD EPYC, Intel Xeon).", "a search for a fragment's poses with the learned potential PET-MAD (92 atoms): 611 s on 16 vCPUs (AMD EPYC).", "a search for a step's saddles with the learned potential PET-MAD, 2 runs (92 to 117 atoms): 1,451 to 3,492 s each on 16 vCPUs (AMD EPYC, Intel Xeon).", "a search for a fragment's poses among spectators with the learned potential PET-MAD (117 atoms): 778 s on 16 vCPUs (Intel Xeon).", "rev-vdW-DF2 search for a saddle and its ends in our DFT code, with the learned potential PET-MAD choosing the steps (117 atoms): 524 s on 16 vCPUs (AMD EPYC).", "r²SCAN+rVV10 single point on a slab in our DFT code, with a search for lower electronic states, 2 runs (112 to 117 atoms): 146 to 159 s each on 16 vCPUs (AMD EPYC).", "optB88-vdW single point on a slab in our DFT code, with a search for lower electronic states, 2 runs (112 to 117 atoms): 81 to 165 s each on 16 vCPUs (Intel Xeon).", "RPBE single point on a slab in our DFT code, with a search for lower electronic states, 2 runs (112 to 117 atoms): 77 to 181 s each on 16 vCPUs (Intel Xeon).", "rev-vdW-DF2 force constants of an adsorbate by finite differences in our DFT code (117 atoms): 425 s on 16 vCPUs (AMD EPYC)."]}